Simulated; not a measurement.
{"formula": "FeCo2Ir", "space_group": "P4/mmm", "property": "electric field gradients and quadrupole couplings", "method": {"name": "r²SCAN", "program": "dft", "known_error": "These runs use the DFT code's usual PAW data, as the ground state did."}, "notes": ["The gradients are for atoms at rest. Vzz is the tensor's principal value of largest size. A coupling is the size of eQVzz/h, for the isotope's tabulated quadrupole moment Q (Stone, IAEA, INDC(NDS)-0833, 2021).", "Spin–orbit coupling is left out, which can move the gradients at and beside Ir. In our tests it moved some heavy elements' by next to nothing, and Bi's in Bi₂Se₃ by over half.", "The gradients are those of the magnetic state, whose order, uneven filling of the orbitals or slight distortion can give a site a gradient or an asymmetry that the structure's symmetry forbids. Where it makes a site's atoms differ, the largest is given. An NQR line leaves out the hyperfine field of that order, which would split it.", "The remaining notes are on the crystal's structure and ground state.", "r²SCAN puts the magnetic metals Cr, Fe and Co too low in energy beside many of their compounds, so one that has been made can seem unstable, most of all where that element is among its competing phases.", "The magnetic orders were compared without spin–orbit coupling, which is strong on Ir, and can change which is lowest.", "r²SCAN can give a metal moments that are too large, or that the real one lacks, and can choose the wrong order."], "caution": "Some of these results are doubtful; see the notes after them.", "structure": {"cell": {"a": 4.12, "c": 2.918}, "sites": [["Fe", "1a", 0, 0, 0], ["Co", "2e", 0, 0.5, 0.5], ["Ir", "1c", 0.5, 0.5, 0]], "relaxed_in": "r²SCAN", "starting_structure": "a calculated one from the Alexandria database"}, "values": {"sites": {"Fe": {"Vzz_1e21_V_per_m2": -1.23, "asymmetry": 0.0}, "Co": {"Vzz_1e21_V_per_m2": -1.11, "asymmetry": 0.9, "isotope": "59Co", "quadrupole_coupling_size_MHz": 11.3, "highest_NQR_line_MHz": 2.21}, "Ir": {"Vzz_1e21_V_per_m2": 2.97, "asymmetry": 0.0, "Vzz_axis": "along c", "isotope": "191Ir", "quadrupole_coupling_size_MHz": 58.7, "highest_NQR_line_MHz": 29.3}}}, "ground_state": {"method": "r²SCAN", "program": "dft", "energy_above_hull_meV_per_atom": 40, "magnetic_order": "ferromagnetic"}, "notes_on_the_results": {"notes": ["By Löwdin's projections in the DFT code, Ir's d orbitals hold 8.13 electrons, and dxy + dx²−y² − (dxz + dyz)/2 − dz² is +0.11, with z along the axis of Vzz. These counts move charge from anions to cations, so they compare only between sites with like neighbours, and to about 0.03 electron. A positive imbalance makes Vzz more positive, but uneven p orbitals, which aren't counted, often outweigh it.", "The gradient at Ir is less sure than the known error says.", "At Fe and Co, a coarser mesh of k-points may change the gradient by up to a quarter, or by 0.04 × 10²¹ V/m² where it is small.", "Where the asymmetry is near 1, Vzz's sign and axis say little.", "The remaining notes are on the crystal's structure and ground state.", "The crystal's relaxation moved far from the starting structure.", "The crystal's relaxation began in space group Cmmm with 4 atoms in the primitive cell, and ended within 0.03 Å of the higher symmetry of space group P4/mmm."]}, "run_times": {"this_property": ["r²SCAN single point with electric field gradients (4 atoms, 19,494 k-points, spin-polarised): 44 s on 16 vCPUs (AMD EPYC).", "r²SCAN single point with electric field gradients on a coarser k-mesh as a check (4 atoms, 7,600 k-points, spin-polarised): 1.9 min on 16 vCPUs (Intel Xeon).", "r²SCAN single point (4 atoms, 4,096 k-points, spin-polarised): 60 s on 16 vCPUs (Intel Xeon).", "Together these used 58 vCPU-minutes."]}}